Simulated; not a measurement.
{"material": "perovskite SrZrO₃ with 1 Y for Zr and 1 F for O in 8 formula units, in the lowest arrangement found, stress-free", "wanted": "its permittivity, soft modes and gap, as a capacitor's dielectric", "series": ["perovskite SrMO₃ with 1 Y for M and 1 F for O in 8 formula units, in the lowest arrangement found, stress-free: M changes", "perovskite AZrO₃ with 1 Y for Zr and 1 F for O in 8 formula units, in the lowest arrangement found, stress-free: A changes", "perovskite SrZrO₃ with 1 M for Zr and 1 F for O in 8 formula units, in the lowest arrangement found, stress-free: M changes", "perovskite SrZrO₃ with 1 Y for Zr in 8 formula units, made neutral, in the lowest arrangement found, stress-free: what makes it neutral changes"], "method": "Plane-wave PAW DFT in VASP 6.6.1 (a patched build, r10), at 0 K and without spin, in a neutral periodic cell, Sr₈Zr₇YO₂₃F. It has a cutoff of 600 eV, mostly the GW potentials, a correction for Pulay stress, and 8 k-points, moved a quarter of a step off Γ. The learned potential PET-MAD relaxed all 3 distinct arrangements of the added and missing atoms. It then searched for distortions from 40 shaken starts, and PBEsol relaxed its lowest 3 minima and went on from the lowest. Each functional relaxed the atoms and the lattice itself, and went on downhill wherever a vibration at Γ was unstable, alone or with a strain, whose stiffness was taken from the learned potential. So only distortions with this cell's period were tried. Force constants are by central differences: along all 117 directions in PBEsol, and along the soft and polar ones (21 in r²SCAN+rVV10 and 22 in the LDA) in the others, with PBEsol's between the rest. Optical permittivities and Born charges are by perturbation theory, which VASP doesn't have for meta-GGAs. So each permittivity that is labelled r²SCAN+rVV10 has that functional's structure and forces, but PBEsol's optical part and Born charges on that structure. For fields of 1 MV/cm, the atoms are relaxed at fixed strain under the field's forces on their zero-field Born charges, with the symmetry that the field leaves. Gaps are on a finer mesh through Γ. A hybrid's is for the r²SCAN+rVV10 structure, as PBEsol's gap there plus the hybrid's change from it on a coarse mesh. The dielectric-dependent hybrid is PBE0 with its share of exact exchange set to 1 over PBEsol's mean optical permittivity there.", "definitions": "Permittivities are relative and at fixed strain, for one domain with classical ions at 0 K, and have no part from moving walls, hopping defects or carriers. a, b and c are the conventional axes of the ideal perovskite structure, as this cell deforms them. Where it shears them, values along a, b and c are along the three perpendicular directions that lie nearest to them. A mean is a third of the trace. A numerical range is for every force constant being 0.1 eV/Å² stiffer or softer, and a permittivity is given as over a value where a direction that carries a dipole is too flat to resolve. The permittivity between two fields is the change in electric displacement over the change in field, each applied to the relaxed cell. An axis's soft mode is the lowest transverse vibration that gives at least a tenth of the ions' permittivity along it, or else the one that gives most. Where several give about a tenth, a slight change in the forces can change which that is. A negative frequency is an imaginary one. A polar distortion is one that allows a polarisation which the ions on their ideal sites wouldn't, and may be only a dopant's off-centring. Shifts are from the nearest ideal sites, less the anions' mean shift. Their polarisation has no part from the electrons, and includes that of the atoms that move around a dopant or vacancy, which isn't ferroelectricity. Space groups hold within 0.012 Å, and coordinations are Hoppe's effective ones. A cell's framework is the bonds of the cations on Zr's sites, up to 1.3 times each one's mean length. The cell counts as its phase while it keeps most of the ideal framework's bonds, gains few others, and keeps roughly its shape, so it may be tilted, distorted, or rebuilt around a dopant.", "known_errors": ["Against measurements, where the first method is judged by marks that were set beforehand. In these checks alone, a cell with any polar distortion counts as having a 1/ε of 0, since none of the measured crystals is ferroelectric.", "1/ε of zirconates, hafnates, scandates and like perovskites at room temperature, in r²SCAN+rVV10, PBEsol and the LDA: 22 values are off by a mean 10%, 13% and 11%, or with signs −2.5%, −8% and −2.3% (mark 20%). That passes.", "1/ε between undoped oxides or their axes, in r²SCAN+rVV10, PBEsol and the LDA: 20 changes are off by 23%, 24% and 26% of their mean size (mark 50%); the sign is right in 20, 20 and 20 of 20 (mark 80%). That passes. Scored again afterwards, with each polar cell's own permittivity: 20 changes are off by 24%, 26% and 26% of their mean size; the sign is right in 20, 19 and 20 of 20.", "1/ε with doping or alloying, in rutile, perovskites and MgO, where Al in rutile has only a sign, in r²SCAN+rVV10, PBEsol and the LDA: 7 changes are off by 132%, 122% and 136% of their mean size (mark 50%); the sign is right in 8, 5 and 7 of 10 (mark 80%). That misses. Scored again afterwards, with each polar cell's own permittivity: 7 changes are off by 62%, 72% and 63% of their mean size; the sign is right in 8, 6 and 7 of 10.", "The permittivity in a field has no check against measurements for such oxides.", "Undoped oxides' soft modes at room temperature, in r²SCAN+rVV10, PBEsol and the LDA: 11 values are off by a mean 17%, 27% and 15%, or with signs −14%, −27% and −9% (mark 15%). That misses.", "Undoped oxides' lattice constants at room temperature, in r²SCAN+rVV10, PBEsol and the LDA: 12 values are off by a mean 0.2%, 0.3% and 1.2%, or with signs −0.2%, −0.3% and −1.2% (mark 0.5%). That passes.", "Undoped oxides' optical permittivity, which for the first method is PBEsol's on its structure, in r²SCAN+rVV10, PBEsol and the LDA: 7 values are off by a mean 15%, 16% and 15%, or with signs 15%, 16% and 15% (mark 10%). That misses.", "Undoped oxides' gaps, mostly optical ones, in HSE06, the dielectric-dependent hybrid, r²SCAN+rVV10, PBEsol and the LDA: 18 values are off by a mean 8%, 6%, 29%, 42% and 40%, or with signs −2.6%, 3.0%, −29%, −42% and −40% (mark 10%); 11 changes are off by 38%, 20%, 38%, 48% and 43% of their mean size (mark 50%); the sign is right in 10, 11, 10, 9 and 10 of 11 (mark 80%). That passes.", "A ferroelectric cell's permittivity is that of one frozen domain. So a dopant or strain that makes it more polar can lower it here, and yet raise it at room temperature, by bringing the Curie point nearer. No such permittivity has a check against measurements.", "A finer k-mesh moved a soft mode's force constant by up to 0.1 eV/Å² in rutile, anatase and SrTiO₃, which is about 3% of a permittivity of 100, and 30% of one of 1,000. Equivalent axes can differ by as much. Four cases were repeated whole on finer meshes, which moved their gaps by under 1%.", "In the first 63 repeats in Quantum ESPRESSO, with other potentials, PBEsol's 1/ε differed by a median 3%. Soft crystals differed more: KTaO₃'s permittivity was about 330 here and 2,500 there, and BaO's 109 and 75.", "A doped cell is one arrangement, and not an average over them. So the arrangement, and the cell's shape, can decide the sign of a change, and of a trend with the share.", "The learned potential slightly favours polar forms. Of the first 135 cells that were searched again from another seed, two ended lower, by 1 and 4 meV per formula unit. "], "doubts": ["Some of these results are doubtful; see the notes after them."], "static_permittivity_along_a_b_c": {"r²SCAN+rVV10": [29.9, 35.7, 30.4], "LDA": [28.5, 34.9, 28.6]}, "mean_static_permittivity": {"r²SCAN+rVV10": 32.0, "LDA": 30.7}, "principal_static_permittivities": {"r²SCAN+rVV10": [28.8, 30.7, 36.5], "LDA": [28.0, 28.5, 35.5]}, "optical_permittivity_along_a_b_c": {"LDA": [4.53, 4.42, 4.53]}, "its_share_of_the_ions'_permittivity": {"r²SCAN+rVV10": [0.18, 0.21, 0.19], "LDA": [0.11, 0.13, 0.18]}, "gap_eV": {"r²SCAN+rVV10": 4.12, "LDA": 3.55, "HSE06": 5.24, "dielectric-dependent hybrid": 5.73}, "dielectric-dependent_hybrid's_share_of_exact_exchange": 0.223, "space_group": {"r²SCAN+rVV10": "P1, with a polar distortion", "PBEsol": "P1, with a polar distortion", "LDA": "P1, with a polar distortion"}, "a_b_c_A": {"r²SCAN+rVV10": [4.12, 4.119, 4.122], "LDA": [4.076, 4.069, 4.077]}, "angles_deg": {"r²SCAN+rVV10": [90.1, 89.4, 89.9], "LDA": [90.1, 89.3, 89.9]}, "volume_per_formula_unit_A3": {"r²SCAN+rVV10": 69.95, "LDA": 67.61}, "mean_polar_shift_of_Zr_along_a_b_c_A": {"r²SCAN+rVV10": [0.002, 0.017, -0.007], "LDA": [0.002, 0.015, -0.006]}, "polarisation_of_the_ions'_shifts_by_formal_charges_uC_per_cm2": {"r²SCAN+rVV10": 1.4, "LDA": 1.4}, "mean_angle_at_the_anions_that_join_octahedra_deg": {"r²SCAN+rVV10": 154.1, "LDA": 152.7}, "what_explains_them_in_r²SCAN+rVV10": {"by_element": {"Sr": {"mean_bond_A": 2.652, "shortest_bond_A": 2.462, "coordination": 7.4, "largest_shift_A": 0.24}, "Zr": {"mean_bond_A": 2.099, "shortest_bond_A": 1.957, "coordination": 5.9, "largest_shift_A": 0.13}, "Y": {"mean_bond_A": 2.204, "shortest_bond_A": 2.161, "coordination": 5.9, "largest_shift_A": 0.07}, "O": {"largest_shift_A": 0.65}, "F": {"largest_shift_A": 0.62}}, "framework's_bonds": {"ideal": 48, "lost": 0, "new": 0}, "valence_edge": {"over_the_mean_potential_at_the_oxygen_cores_eV": 121.61, "elements'_shares": {"O": 0.86, "Y": 0.1}}, "conduction_edge": {"over_the_mean_potential_at_the_oxygen_cores_eV": 125.73, "elements'_shares": {"Zr": 0.87, "Sr": 0.07, "O": 0.06}}}, "changes": {"from": "perovskite SrZrO₃, stress-free", "1000 over the mean static permittivity": {"r²SCAN+rVV10": 2.1, "LDA": 2.1, "methods_agree_on_the_sign": "yes"}, "the permittivity between fields of ±1 MV/cm along the most polarisable axis": {"r²SCAN+rVV10": -0.3, "LDA": -0.3, "methods_agree_on_the_sign": "too close to tell"}, "the gap, in eV": {"r²SCAN+rVV10": -0.18, "LDA": -0.25, "HSE06": -0.11, "dielectric-dependent hybrid": -0.04, "methods_agree_on_the_sign": "yes"}}, "r²SCAN+rVV10_structure": {"cell_A": [[8.24, 0.004, 0.04], [0.004, 8.238, -0.006], [0.04, -0.006, 8.243]], "fractional_positions": {"Sr": "0.9720 0.9984 0.9968; 0.9842 0.9999 0.4768; 0.0176 0.5015 0.0164; 0.0064 0.5020 0.5169; 0.4936 0.9988 0.9816; 0.4800 0.9987 0.4831; 0.5133 0.5003 0.0229; 0.5285 0.5006 0.5034", "Zr": "0.2495 0.2488 0.2498; 0.2540 0.2640 0.7453; 0.2495 0.7502 0.2504; 0.7493 0.2499 0.2501; 0.7507 0.2492 0.7503; 0.7491 0.7501 0.2502; 0.7497 0.7505 0.7505", "Y": "0.2525 0.7420 0.7475", "O": "0.2815 0.2935 0.9976; 0.9993 0.2119 0.2182; 0.2936 0.0014 0.2115; 0.2192 0.1963 0.5017; 0.0022 0.2935 0.7798; 0.2900 0.7024 0.0082; 0.9981 0.7854 0.2120; 0.2042 0.4978 0.2841; 0.2111 0.8053 0.4919; 0.9914 0.7014 0.7905; 0.2874 0.4904 0.6817; 0.7192 0.2118 0.0006; 0.4994 0.2873 0.2823; 0.7235 0.0005 0.2912; 0.7807 0.2876 0.5002; 0.4987 0.1981 0.7223; 0.8076 0.0017 0.7278; 0.7129 0.7877 0.0024; 0.5006 0.7140 0.2896; 0.7752 0.4994 0.2089; 0.7862 0.7129 0.4994; 0.5090 0.8090 0.7154; 0.6954 0.4983 0.7743", "F": "0.2136 0.0075 0.8164"}}, "notes_on_the_results": {"doubts": ["In r²SCAN+rVV10, PBEsol and the LDA the cell is polar, so its permittivity may be a frozen ferroelectric's, and far from that at room temperature."]}, "run_times": ["a search with the learned potential PET-MAD (40 atoms): 139 s on 16 vCPUs (Intel Xeon).", "PBEsol relaxation in VASP, 4 runs (40 atoms): 349 to 453 s each on 32 vCPUs (AMD EPYC).", "PBEsol forces on displaced atoms in VASP, 13 runs (40 atoms): 1,252 to 2,107 s each on 32 vCPUs (AMD EPYC, Intel Xeon).", "r²SCAN+rVV10 relaxation in VASP (40 atoms): 1,044 s on 32 vCPUs (Intel Xeon).", "PBEsol permittivity and Born charges by perturbation theory in VASP, 2 runs (40 atoms): 1,647 to 2,392 s each on 32 vCPUs (Intel Xeon).", "r²SCAN+rVV10 forces on displaced atoms in VASP, 9 runs (40 atoms): 908 to 1,722 s each on 32 vCPUs (AMD EPYC, Intel Xeon).", "r²SCAN+rVV10 relaxation under constant forces in VASP, 2 runs (40 atoms): 1,408 to 1,624 s each on 32 vCPUs (AMD EPYC).", "r²SCAN+rVV10 levels on a fine mesh in VASP (40 atoms): 649 s on 32 vCPUs (Intel Xeon).", "PBEsol relaxation under constant forces in VASP, 2 runs (40 atoms): 303 to 305 s each on 32 vCPUs (AMD EPYC, Intel Xeon).", "PBEsol levels on a fine mesh in VASP, 2 runs (40 atoms): 529 to 755 s each on 32 vCPUs (AMD EPYC).", "LDA relaxation in VASP (40 atoms): 784 s on 32 vCPUs (AMD EPYC).", "LDA forces on displaced atoms in VASP, 5 runs (40 atoms): 282 to 1,646 s each on 32 vCPUs (AMD EPYC, Intel Xeon).", "LDA permittivity and Born charges by perturbation theory in VASP (40 atoms): 1,535 s on 32 vCPUs (AMD EPYC).", "LDA relaxation under constant forces in VASP, 2 runs (40 atoms): 223 to 324 s each on 32 vCPUs (AMD EPYC, Intel Xeon).", "LDA levels on a fine mesh in VASP (40 atoms): 798 s on 32 vCPUs (AMD EPYC).", "HSE06 single point in VASP (40 atoms): 604 s on 32 vCPUs (AMD EPYC).", "dielectric-dependent hybrid single point in VASP (40 atoms): 1,165 s on 32 vCPUs (AMD EPYC)."]}